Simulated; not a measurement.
{"formula": "Ti2GeO6", "space_group": "P4_2/mnm", "property": "Seebeck coefficient against doping and temperature", "of": {"carriers": "electrons"}, "method": {"name": "Boltzmann equation at a constant relaxation time, on r²SCAN's bands with spin–orbit coupling", "program": "The DFT code and BoltzTraP2 26.3.1", "known_error": "In our only tests with gaps over 1 eV in r²SCAN, on three oxides and TiCoSb, whose gaps reach 2.2 eV, it fell short of all 14 measured coefficients, typically by a third. Our checks add no k-points between the lines that a note describes, so a value can occasionally be off by several times what they show, above all where many bands cross near an edge, as in a supercell."}, "notes": ["Each mass is that of one parabolic band with as many electrons and the same conductivity or Seebeck coefficient.", "The values without an axis are for grains of all orientations side by side.", "While one sign of carrier conducts, the coefficient depends on how the relaxation time changes with energy, and not on its length. The second set of values has scattering in proportion to the density of states, which in doped crystals missed measurements by more, nearly always falling short, and sometimes had the wrong sign.", "The highest power factor is sought among the dopings of 10¹⁷ to 10²¹ per cm³ that give the coefficient the carriers' own sign, and leave the Fermi level within 0.5 eV of the gap.", "Doping only moves the Fermi level in the static crystal's bands, which is crude at 10²¹ per cm³. Phonon drag and polarons are left out, and whether the crystal can be so doped or so heated isn't calculated.", "The remaining notes are on the crystal's structure and ground state.", "The gap in r²SCAN is typically 20 to 30% too narrow, by our tests."], "structure": {"cell": {"a": 4.534, "c": 8.807}, "sites": [["Ti", "4e", 0, 0, 0.3344], ["Ge", "2a", 0, 0, 0], ["O", "4f", 0.2996, 0.2996, 0], ["O", "8j", 0.3077, 0.3077, 0.3385]], "relaxed_in": "r²SCAN", "starting_structure": "a calculated one from the Alexandria database"}, "values": {"net_doping_per_cm3": [1e+18, 1e+19, 1e+20, 1e+21], "seebeck_coefficient_microvolt_per_K": {"300 K": [-566, -369, -184, -56], "600 K": [-661, -463, -269, -104], "900 K": [-714, -516, -319, -138]}, "seebeck_coefficient_with_scattering_by_density_of_states_microvolt_per_K": {"300 K": [-515, -319, -138, -32], "600 K": [-607, -409, -218, -66], "900 K": [-660, -462, -267, -94]}, "seebeck_coefficient_by_axis_microvolt_per_K": {"a": {"300 K": [null, null, -181, -59], "600 K": [-663, -465, -272, -115], "900 K": [-724, -526, -331, -156]}, "c": {"300 K": [-568, -371, -185, -55], "600 K": [-660, -462, -268, -100], "900 K": [-709, -511, -315, -130]}}, "conductivity_over_relaxation_time_1e18_per_ohm_m_s": {"300 K": [0.021, 0.21, 2.1, 19], "600 K": [0.02, 0.2, 1.9, 18], "900 K": [0.019, 0.18, 1.8, 17]}, "conductivity_over_relaxation_time_by_axis_1e18_per_ohm_m_s": {"a": {"300 K": [null, null, 0.87, 7.8], "600 K": [0.0084, 0.084, 0.83, 7.9], "900 K": [0.0081, 0.081, 0.81, 7.8]}, "c": {"300 K": [0.045, 0.45, 4.4, 40], "600 K": [0.042, 0.42, 4.2, 38], "900 K": [0.039, 0.39, 3.9, 35]}}, "undoped_seebeck_coefficient_microvolt_per_K": {"900 K": -130}, "undoped_seebeck_coefficient_with_scattering_by_density_of_states_microvolt_per_K": {"900 K": -84}, "undoped_seebeck_coefficient_by_axis_microvolt_per_K": {"a": {"900 K": 394}, "c": {"900 K": -627}}, "undoped_conductivity_over_relaxation_time_1e18_per_ohm_m_s": {"900 K": 0.00013}, "undoped_conductivity_over_relaxation_time_by_axis_1e18_per_ohm_m_s": {"a": {"900 K": 9.3e-05}, "c": {"900 K": 0.0002}}, "undoped_carriers_of_each_sign_per_cm3": {"900 K": 3800000000000000.0}, "fermi_level_above_the_conduction_band_bottom_eV": {"300 K": [-0.1, -0.04, 0.03, 0.19], "600 K": [-0.27, -0.15, -0.02, 0.18], "900 K": [-0.45, -0.27, -0.09, 0.15]}, "conductivity_mass_in_electron_masses": {"300 K": [1.3, 1.4, 1.4, 1.5], "600 K": [1.4, 1.4, 1.4, 1.6], "900 K": [1.5, 1.5, 1.5, 1.7]}, "seebeck_mass_in_electron_masses": {"300 K": [1.8, 1.8, 1.8, 1.9], "600 K": [1.8, 1.8, 1.8, 1.9], "900 K": [1.8, 1.8, 1.8, 1.8]}, "highest_power_factor_over_relaxation_time_1e10_W_per_m_K2_s": {"300 K": 7.5, "600 K": 20, "900 K": 33}, "doping_at_that_power_factor_per_cm3": {"300 K": 2e+20, "600 K": 6e+20, "900 K": 8e+20}, "seebeck_coefficient_at_that_power_factor_microvolt_per_K": {"300 K": -127, "600 K": -140, "900 K": -155}, "gap_of_these_bands_eV": 1.77}, "ground_state": {"method": "r²SCAN", "program": "dft", "energy_above_hull_meV_per_atom": 34, "magnetic_order": "none"}, "notes_on_the_results": {"notes": ["The bands have a gap of 1.77 eV, against a gap of 1.77 eV without spin–orbit coupling.", "Within 0.3 eV of their bottom, the conduction bands have minima at Γ (one valley).", "The sums count the calculated bands' states within 1.2 eV of the band edges, with BoltzTraP2's limit on the Fermi function's argument (fd._FD_XMAX) set to 60. For the second set, our script finds the mean squared velocity at each energy in bins of 0.005 meV, on up to eight randomly shifted k-meshes.", "BoltzTraP2 interpolated the bands from 306 k-points that symmetry leaves distinct, and misses further points near the edges by about 1 meV. The crystal's lattice planes lie up to 8.8 Å apart, so each k-point near a band edge was put on a line of 12 across the zone, at right angles to those planes. As a check, the sums were repeated with lines of half as many, and with a Fourier series that is smoother from one line to the next, each time with other random shifts. That changes the given tables of Seebeck coefficients and conductivities by 5% or less, with a coefficient's size taken as at least 86 μV/K and at most 500. Any that it changes by over 5%, or doesn't give, is null, as is an axis's coefficient wherever its conductivity is. So is any mass or power factor that rests on one, or itself changes by over 10%, or whose best doping isn't settled.", "The undoped values hang on the gap, and the coefficient above all on the assumption that electrons and holes have the same relaxation time. At 900 K they hold only for a perfect crystal, since a real one's defects can outnumber so few carriers. At 300 and 600 K so few carriers cross the gap that they aren't given."]}, "run_times": {"this_property": ["r²SCAN+SOC single point with band energies, 3 runs (18 atoms, 75 k-points): from 12 s (bands at 30 k-points) to 24 s (bands at 70 k-points) on 16 vCPUs (AMD EPYC), summing to 55 s.", "r²SCAN+SOC single point with band energies (18 atoms, 75 k-points, bands at 197 k-points): 41 s on 16 vCPUs (Intel Xeon).", "BoltzTraP2, band interpolation and Boltzmann transport, 3 runs (18 atoms, 11 bands): from 15 s (224 irreducible k-points) to 16 s (306 irreducible k-points) on 4 vCPUs (AMD EPYC), summing to 47 s.", "BoltzTraP2, band interpolation and search for valleys (18 atoms, 11 bands, 115 irreducible k-points): 2 s on 4 vCPUs (AMD EPYC).", "Together these used 29 vCPU-minutes."]}}